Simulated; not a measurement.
{"formula": "TbHoN2", "space_group": "R-3m", "property": "refractive index and optical absorption", "method": {"name": "r²SCAN by independent particles, moved to HSE06's gap, without excitons, local fields, phonons or spin–orbit coupling", "program": "our DFT code", "known_error": "We have no test with 4f electrons held in the core, and in our tests on 54 other crystals with direct gaps over 1.2 eV, it missed the refractive index measured below the gap by 3% on average."}, "notes": ["The 4f electrons of Tb and Ho are held in the core, so every transition from or to them is missing, and the real crystal can absorb light below these onsets.", "The onsets share the error of HSE06's gap. In our tests on six semiconductors with 4f electrons in the core, HSE06's gap was narrower than the measured one, mostly an edge of absorption, by 0.35 eV on average and by up to 0.6.", "Coordinates of k are in the reciprocal axes of the conventional cell.", "The remaining notes are on the crystal's structure and ground state.", "Tb and Ho are calculated as trivalent, with their 4f electrons held in the core, so those moments and levels are left out. Their PAW files are pslibrary's, regenerated with an added f projector that was set by agreement with VASP."], "caution": "The crystal's structure or ground state is in some doubt; see the notes after the results.", "structure": {"cell": {"a": 3.457, "c": 16.937}, "sites": [["Tb", "3a", 0, 0, 0], ["Ho", "3b", 0, 0, 0.5], ["N", "6c", 0, 0, 0.2489]], "relaxed_in": "r²SCAN", "starting_structure": "a calculated one from the Alexandria database"}, "values": {"refractive_index_at_long_wavelengths": 3.11, "electronic_permittivity": 9.68, "refractive_index_at_589_nm": 2.92, "birefringence_at_long_wavelengths": 0.003, "birefringence_at_589_nm": 0.005, "abbe_number": null, "onset_of_direct_absorption_at_1_per_μm_eV": 1.26, "onset_above_band_gap_eV": 0.42, "onset_of_direct_absorption_at_10_per_μm_eV": 1.33, "direct_absorption_at_589_nm_per_μm": 22, "efficiency_of_an_ideal_solar_cell_0.5_μm_thick_by_direct_absorption_percent": 18.7}, "ground_state": {"method": "r²SCAN", "program": "our DFT code", "energy_above_hull_meV_per_atom": 3, "magnetic_order_without_4f_moments": "none"}, "notes_on_the_results": {"notes": ["Every transition is moved up by 0.54 eV, which makes the least direct gap 1.26 eV, as in HSE06. The band gap in HSE06 is 0.84 eV, and without phonons nothing is absorbed between the two.", "The transition across r²SCAN's least direct gap, at the zone-boundary point k = (0, 0.5, 1), is allowed: its Kane energy 2|p|²/m is 3.40 eV, as a mean over polarisations. That is summed over the 2 transitions within about 0.03 eV of the lowest.", "Up to 8 eV, the mean ε₂, smoothed by 0.1 eV, has a peak of 6.6 at 1.6 eV.", "Light of 589 nm lies above the direct gap, so the index there is the real part of a complex one, which we haven't tested and which can change fast with the wavelength. The mean index doesn't rise from 656 nm to 486, where it is 3.06 and 2.73, so it has no Abbe number.", "Sunlight (AM1.5G) offers 52.5 mA/cm² above the band gap of 0.84 eV, of which a film 500 nm thick on a mirror, with no reflection at its front, absorbs 37.3 by direct transitions. With only the radiative loss of a perfect absorber with that gap, a film's efficiency would be 18.7%. With so indirect a gap a real film also absorbs with a phonon's help, as silicon does, and could be far more efficient.", "The remaining notes are on the crystal's structure and ground state.", "In r²SCAN, a gap as narrow as this crystal's is often half the real one, or less."]}, "run_times": {"this_property": ["Our DFT code, HSE06 single point (4 atoms, 256 k-points): 10 s on 16 vCPUs (Intel Xeon).", "Our DFT code, r²SCAN single point with independent-particle optics (4 atoms, 500 k-points, 40 bands, k·p interpolation between the k-points): 21 s on 4 vCPUs (Intel Xeon).", "Our DFT code, r²SCAN single point with independent-particle optics (4 atoms, 500 k-points, 1 k-point for the optics, 17 empty bands): 7 s on 4 vCPUs (Intel Xeon).", "Together these used 4.5 vCPU-minutes."]}}